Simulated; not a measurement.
{"formula": "CoIr", "space_group": "P-6m2", "property": "Mössbauer parameters", "of": {"nucleus": "193Ir"}, "method": {"name": "r²SCAN", "program": "dft", "known_error": "These runs use the DFT code's usual PAW data, as the ground state did."}, "notes": ["The hyperfine field rests on the calculated magnetic order, leaves out its orbital and dipolar parts, which can be as large, and isn't given as a value. It has hardly been tested at this nucleus, and may be several times off.", "Spin–orbit coupling is left out, which can move the gradients at and beside Ir. In our tests it moved some heavy elements' by next to nothing, and Bi's in Bi₂Se₃ by over half.", "The gradients are those of the magnetic state, whose order, uneven filling of the orbitals or slight distortion can give a site a gradient or an asymmetry that the structure's symmetry forbids.", "The remaining notes are on the crystal's structure and ground state.", "r²SCAN puts the magnetic metals Cr, Fe and Co too low in energy beside many of their compounds, so one that has been made can seem unstable, most of all where that element is among its competing phases.", "r²SCAN can give a metal moments that are too large, or that the real one lacks, and can choose the wrong order."], "values": {"sites": {"Ir": {"isomer_shift_mm_per_s": 0.64, "quadrupole_splitting_mm_per_s": -0.07, "Vzz_1e21_V_per_m2": -0.45, "asymmetry": 0, "Vzz_axis": "along c", "contact_hyperfine_field_T": null}}}, "structure": {"cell": {"a": 2.668, "c": 4.183}, "sites": [["Co", "1a", 0, 0, 0], ["Ir", "1d", "1/3", "2/3", 0.5]], "relaxed_in": "r²SCAN", "starting_structure": "a calculated one from the Materials Project"}, "ground_state": {"method": "r²SCAN", "program": "dft", "energy_above_hull_meV_per_atom": 11, "magnetic_order": "ferromagnetic"}, "notes_on_the_results": {"notes": ["The parameters are for atoms at rest. Velocities are for the γ ray of 73 keV. The splitting has the sign of eQVzz, for the ground level's tabulated quadrupole moment Q of +751 mb (Stone, IAEA, INDC(NDS)-0833, 2021).", "At Ir the calculation gives a contact hyperfine field of −42.4 T, counted as positive along the crystal's net spin moment.", "By Löwdin's projections in the DFT code, Ir's d orbitals hold 8.00 electrons, and dxy + dx²−y² − (dxz + dyz)/2 − dz² is −0.24, with z along the axis of Vzz. These counts move charge from anions to cations, so they compare only between sites with like neighbours, and to about 0.03 electron. A positive imbalance makes Vzz more positive, but uneven p orbitals, which aren't counted, often outweigh it.", "The isomer shift is against Ir metal, from the density at the nucleus by a straight line that is fitted to the measured shifts of 7 sites. So few sites make the known error itself unsure, and five of them are complex ions, which we calculated in salts of our own choice."]}, "run_times": {"this_property": ["r²SCAN single point with electric field gradients (2 atoms, 47,628 k-points, spin-polarised): 5.5 min on 4 vCPUs (Intel Xeon).", "r²SCAN single point with electric field gradients on a coarser k-mesh as a check, 3 runs (2 atoms, 18,000 k-points, spin-polarised): 67 s to 2.4 min each on 4 vCPUs (Intel Xeon), summing to 5.2 min.", "r²SCAN search for the lowest filling of the orbitals with electric field gradients on a coarser k-mesh as a check (2 atoms, 18,000 k-points, spin-polarised): 3.5 min on 4 vCPUs (Intel Xeon).", "r²SCAN single point (2 atoms, 10,000 k-points, spin-polarised): 37 s on 4 vCPUs (AMD EPYC).", "Together these used 59 vCPU-minutes."]}}